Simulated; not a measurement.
{"formula": "C8H5NO4", "space_group": "Pna2_1", "property": "relaxed structure and formation energy", "method": {"name": "r²SCAN+rVV10", "program": "dft", "known_error": "On molecular and organic crystals with hydrogen in our tests, none with a Hubbard U, it put 14 formation energies 0.1 eV per atom below their measured enthalpies, and made volumes 5% too small, on average. Its competing phases and elements may have used any of our builds. Put on one zero, their energies agreed within 0.13 meV per atom in nine of ten, but about one magnetic run in fifty ended in another state."}, "notes": ["The hull is built from a list of measured and predicted phases of these elements, in the same method. Most of those were relaxed by a learned potential and then loosely by DFT, which in a few left the potential's cell as it was.", "The formation energy leaves out zero-point energy, which matters with so much hydrogen.", "The cohesive energy is relative to free atoms, and not to free molecules.", "An organic compound can lie far above the hull and still keep, since its bonds change only over high barriers.", "The groups are judged by their atoms' distances, and leave out bonds to metals.", "A label such as C1 counts that element's sites, in the structure's order.", "The formation energy is relative to graphite, H₂ molecules, O₂ molecules and N₂ molecules.", "Our list of phases has no other structure of this formula, so none was compared.", "In a crystal of molecules, the gap in r²SCAN+rVV10 was typically 35 to 45% narrower than by G₀W₀ in our tests."], "values": {"formation_energy_eV_per_atom": -0.247, "energy_above_hull_meV_per_atom": 405, "cohesive_energy_eV_per_atom": 5.22, "band_gap_eV": 2.98, "gap_is_direct": false, "least_direct_gap_eV": 3.01, "density_g_per_cm3": 1.68, "volume_Å3_per_atom": 9.86, "magnetic_order": "none", "covalent_groups_of_non_metals_per_formula_unit": {"C8H5NO4": 1}, "dimensions_of_bonding": 0, "is_polar": true, "nearest_neighbours_Å": {"C–H": 1.08, "C–O": 1.21, "O–N": 1.23, "C–C": 1.38}, "neighbours": {"C1, C3 and C7": "1 H at 1.08 Å and 2 C at 1.38 to 1.40 Å (C–C–C 116 to 120°)", "C2": "2 C at 1.39 and 1.40 Å and 1 N at 1.45 Å", "C4 and C6": "3 C at 1.38 to 1.49 Å", "C5": "2 O at 1.21 and 1.36 Å and 1 C at 1.47 Å", "C8": "2 H at 1.09 Å (109° apart), 1 O at 1.45 Å and 1 C at 1.49 Å (O–C–C 105°)", "H1, H2, H3, H4 and H5": "1 C at 1.08 to 1.09 Å", "O1 and O2": "1 N at 1.23 Å", "O3": "1 C at 1.21 Å", "O4": "2 C at 1.36 and 1.45 Å (111° apart)", "N": "2 O at 1.23 Å (124° apart) and 1 C at 1.45 Å"}, "lowest_mixture_of_other_formulas": [{"formula": "NH4HCO3", "space_group": "Pccn", "share_of_atoms": 0.556, "formation_energy_eV_per_atom": -0.965, "structure_is_from": "the Materials Project"}, {"formula": "C", "share_of_atoms": 0.361}, {"formula": "CO2", "space_group": "Pa-3", "share_of_atoms": 0.083, "formation_energy_eV_per_atom": -1.384, "structure_is_from": "the Materials Project"}], "energy_above_that_mixture_meV_per_atom": 405}, "structure": {"cell": {"a": 9.132, "b": 13.096, "c": 5.939}, "sites": [["C", "4a", 0.0587, 0.1824, 0], ["C", "4a", 0.0528, 0.2823, 0.0779], ["C", "4a", 0.1165, 0.3138, 0.2801], ["C", "4a", 0.1281, 0.1136, 0.1401], ["C", "4a", 0.1436, 0.0028, 0.114], ["C", "4a", 0.1892, 0.1419, 0.3454], ["C", "4a", 0.187, 0.243, 0.4159], ["C", "4a", 0.2546, 0.5476, 0.9556], ["H", "4a", -0.0077, 0.8397, 0.3429], ["H", "4a", 0.1099, 0.3932, 0.3296], ["H", "4a", 0.1366, 0.5482, 0.9811], ["H", "4a", 0.1919, 0.0307, 0.6161], ["H", "4a", 0.2624, 0.7672, 0.0717], ["O", "4a", 0.0496, 0.5583, 0.5239], ["O", "4a", 0.0744, 0.671, 0.26], ["O", "4a", 0.1055, 0.9479, 0.9611], ["O", "4a", 0.2111, 0.9659, 0.3002], ["N", "4a", 0.0282, 0.6438, 0.4443]], "relaxed_in": "r²SCAN+rVV10", "before_relaxation": {"source": "a measured one from the Crystallography Open Database", "space_group": "Pna2_1", "cell": {"a": 9.251, "b": 13.513, "c": 6.154}, "sites": [["C", "4a", 0.0556, 0.1792, 0], ["C", "4a", 0.0566, 0.2775, 0.0602], ["C", "4a", 0.1261, 0.3126, 0.244], ["C", "4a", 0.1268, 0.1157, 0.1391], ["C", "4a", 0.1429, 0.0075, 0.1233], ["C", "4a", 0.1941, 0.1472, 0.3259], ["C", "4a", 0.1967, 0.247, 0.3803], ["C", "4a", 0.2461, 0.5586, 0.9391], ["H", "4a", 0.003, 0.8411, 0.3657], ["H", "4a", 0.121, 0.383, 0.2747], ["H", "4a", 0.144, 0.5621, 0.9517], ["H", "4a", 0.195, 0.042, 0.5797], ["H", "4a", 0.247, 0.7676, 0.0107], ["O", "4a", 0.0425, 0.5682, 0.4902], ["O", "4a", 0.0706, 0.681, 0.2528], ["O", "4a", 0.1014, 0.9513, 0.9852], ["O", "4a", 0.2161, 0.976, 0.2993], ["N", "4a", 0.023, 0.6522, 0.4248]]}}, "measured": ["Measured at an unlisted temperature: a = 9.251 Å, b = 13.513 Å and c = 6.154 Å (Bradley et al., Acta Crystallographica C, 1997; COD 2006691). The relaxed volume is 7.7% smaller. In the measured cell, the relaxed fractional coordinates put every atom but H within 0.23 Å of its measured place, and every H within 0.34 Å. A measured place of H is often rough, above all where it was found with X-rays, which hardly see H and put it too near the atom that it is bonded to."], "notes_on_the_results": {"notes": ["DFT reaches this structure both by itself and after a learned potential has taken the relaxation's first steps. No distortion of lower symmetry was looked for, except any that an order of spins or orbitals brings, so the crystal may be unstable against one.", "Its volume ends 8% smaller than in the measured structure from which it began. The calculation leaves out thermal and zero-point expansion.", "The strongest bonds, judged by their lengths, form separate C₈H₅O₄N groups, and the shortest contact between those is H–O at 2.21 Å. Between atoms other than H it is C–O at 2.93 Å.", "No moments survive from a start with parallel spins.", "The band gap is indirect, from a point near k = (0, 0.11, 0.2) to the zone-boundary point k = (0.5, 0.5, 0.5). The least direct gap lies at the zone-boundary point k = (0, 0.5, 0.5). Here k is in the reciprocal axes of the conventional cell."]}, "run_times": {"relaxation_and_ground_state": ["The learned potential PET-MAD, first guess at the structure, which DFT may not use (72 atoms): 43 s on 4 vCPUs (AMD EPYC).", "r²SCAN+rVV10 single point, 2 runs (72 atoms, 12 k-points, spin-polarised): 41 to 47 s each on 16 vCPUs (Intel Xeon).", "r²SCAN+rVV10 relaxation, 4 runs (72 atoms): from 35 s (12 k-points, 9 steps) to 84 s (12 k-points, 15 steps) on 16 vCPUs (Intel Xeon), summing to 3.7 min.", "r²SCAN+rVV10 single point with band energies, 2 runs (72 atoms, 12 k-points): 44 s (bands at 27 k-points) and 54 s (bands at 55 k-points) on 16 vCPUs (Intel Xeon).", "Together these used 1.9 vCPU-hours."]}}